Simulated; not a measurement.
{"formula": "MnGeOTe", "space_group": "P2_1/m", "property": "refractive index and optical absorption", "method": {"name": "r²SCAN by independent particles, moved to HSE06's gap, without excitons, local fields, phonons or spin–orbit coupling", "program": "dft", "known_error": "We have no test on magnets, and in our tests on 54 other crystals with direct gaps over 1.2 eV, it missed the refractive index measured below the gap by 3% on average."}, "notes": ["In a magnet one shift for all transitions is crude, and those within an ion's own shell, which colour many such crystals, are missing. If p, d or f levels of Te form a band edge, spin–orbit coupling mixes them, which can brighten a weak or forbidden transition, though not one that parity forbids, and can shrink the spread between polarisations.", "The onsets share the error of HSE06's gap. In our tests on eight chalcogenides of divalent manganese, HSE06 missed the measured gap by 0.3 eV on average, and was about 1 eV too narrow in the one oxide.", "The remaining notes are on the crystal's structure and ground state.", "r²SCAN can choose the wrong magnetic order, or give one to a crystal that really has none."], "caution": "Some of these results are doubtful; see the notes after them.", "structure": {"cell": {"a": 4.084, "b": 3.831, "c": 9.794, "beta": 90.52}, "sites": [["Mn", "2e", 0.2202, 0.25, 0.1213], ["Ge", "2e", 0.1775, 0.25, 0.4048], ["O", "2e", 0.7887, 0.25, 0.5057], ["Te", "2e", 0.2698, 0.25, 0.8368]], "relaxed_in": "r²SCAN", "starting_structure": "a calculated one from the Open Quantum Materials Database"}, "values": {"refractive_index_at_long_wavelengths": 3.12, "electronic_permittivity": 9.75, "refractive_index_at_589_nm": 3.98, "refractive_index_at_589_nm_by_polarisation": {"at 11° from c": 3.42, "at 12° from a": 3.91, "along b": 4.55}, "birefringence_at_long_wavelengths": 0.408, "birefringence_at_589_nm": 1.122, "abbe_number": null, "onset_of_direct_absorption_at_1_per_μm_eV": 2.03, "onset_above_band_gap_eV": 0.72, "onset_of_direct_absorption_at_10_per_μm_eV": 2.25, "direct_absorption_at_589_nm_per_μm": 4.8, "efficiency_of_an_ideal_solar_cell_0.5_μm_thick_by_direct_absorption_percent": 13.3}, "ground_state": {"method": "r²SCAN", "program": "dft", "energy_above_hull_meV_per_atom": 253, "magnetic_order": "antiferromagnetic"}, "notes_on_the_results": {"notes": ["Every transition is moved up by 0.66 eV, which makes the least direct gap 1.82 eV, as in HSE06. The band gap in HSE06 is 1.31 eV, and without phonons nothing is absorbed between the two.", "The transition across r²SCAN's least direct gap is forbidden or nearly so: its Kane energy 2|p|²/m is under 0.01 eV. The first transition at that point whose mean Kane energy is 1 eV or more lies 0.24 eV higher.", "Some polarisation reaches 1 per μm at 2.02 eV, and at 2.20 eV all of them do, a spread of 0.18 eV. The first polarisation lies along b and the last at 14° from c, 90° apart.", "Up to 9 eV, the mean ε₂, smoothed, has peaks of 11 at 3.1 eV, 13 at 4.0 eV and 9.1 at 5.7 eV.", "Light of 589 nm lies above the direct gap, so the index there is the real part of a complex one, which we haven't tested and which can change fast with the wavelength. The mean index rises by 0.4034 from 656 to 486 nm, for an Abbe number of 7.4, which doesn't count, since the crystal absorbs at or near those wavelengths.", "Sunlight (AM1.5G) offers 35.6 mA/cm² above the band gap of 1.31 eV, of which a film 500 nm thick on a mirror, with no reflection at its front, absorbs 14.5 by direct transitions. With only the radiative loss of a perfect absorber with that gap, a film's efficiency would be 13.3%. With so indirect a gap a real film also absorbs with a phonon's help, as silicon does, and could be far more efficient.", "The remaining notes are on the crystal's structure and ground state.", "The crystal's relaxation began in space group P4/nmm with 8 atoms in the primitive cell, and didn't keep that symmetry.", "Another structure of this formula, one from OQMD in space group Pbca, lies 110 meV per atom below the crystal.", "Without a U, the gap in r²SCAN of a compound with moments on an open d shell can be several times too narrow."]}, "run_times": {"this_property": ["HSE06 single point with band energies (16 atoms, 30 k-points, bands at 10 k-points, spin-polarised): 65 s on 16 vCPUs (AMD EPYC).", "PBEsol+U single point (16 atoms, 8 k-points, spin-polarised): 12 s on 4 vCPUs (AMD EPYC).", "HSE06 single point (16 atoms, 30 k-points, spin-polarised): 3.0 min on 16 vCPUs (AMD EPYC).", "r²SCAN single point with independent-particle optics, 2 runs (16 atoms, 120 k-points, spin-polarised): 32 s (1 k-point for the optics, 43 empty bands) and 24 min (80 empty bands) on 16 vCPUs (AMD EPYC).", "Together these used 7.7 vCPU-hours."]}}